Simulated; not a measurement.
{"formula": "C5H12ClN3O2", "space_group": "P2_1", "property": "refractive index and optical absorption", "method": {"name": "r²SCAN+rVV10 by independent particles, moved to HSE06's gap, without excitons, local fields, phonons or spin–orbit coupling", "program": "dft", "known_error": "In our tests on three crystals of molecules or rare-gas atoms the refractive index was 6 to 9% too high, partly because their relaxed cells are denser than the measured ones."}, "notes": ["Local fields, which are strong in a molecule or a molecular ion, would lower the index most along its bonds, and can halve the birefringence, though they hardly changed a carbonate's.", "The onsets rest on HSE06's gap, which is too narrow in such crystals, and leave out excitons, which lower a real edge and so take back much of that error, or reverse it. In our two tests, that gap lay 0.3 and 0.4 eV above the measured edge of absorption.", "Coordinates of k are in the reciprocal axes of the conventional cell.", "The remaining notes are on the crystal's structure and ground state.", "In a crystal of molecules, the gap in r²SCAN+rVV10 was typically 35 to 45% narrower than by G₀W₀ in our tests."], "values": {"refractive_index_at_long_wavelengths": 1.64, "electronic_permittivity": 2.69, "refractive_index_at_589_nm": 1.66, "refractive_index_at_589_nm_by_polarisation": {"at 38° from c": 1.59, "at 31° from a": 1.66, "along b": 1.72}, "birefringence_at_long_wavelengths": 0.127, "birefringence_at_589_nm": 0.134, "abbe_number": 55, "onset_of_direct_absorption_at_1_per_μm_eV": 6.14, "onset_above_band_gap_eV": 0.06, "onset_of_direct_absorption_at_10_per_μm_eV": 6.79, "direct_absorption_at_589_nm_per_μm": 0, "efficiency_of_an_ideal_solar_cell_0.5_μm_thick_by_direct_absorption_percent": 0.0}, "structure": {"cell": {"a": 7.664, "b": 4.85, "c": 10.473, "beta": 96.72}, "sites": [["C", "2a", 0.0612, 0, 0.2958], ["C", "2a", 0.0867, 0.3429, 0.6518], ["C", "2a", 0.1008, 0.8785, 0.1681], ["C", "2a", 0.2432, 0.0392, 0.1109], ["C", "2a", 0.2809, 0.931, 0.9815], ["H", "2a", -0.0207, 0.8853, 0.1025], ["H", "2a", 0.0271, 0.218, 0.2857], ["H", "2a", 0.1396, 0.6629, 0.1824], ["H", "2a", 0.18, 1.0104, 0.4863], ["H", "2a", 0.2112, 0.2588, 0.1026], ["H", "2a", 0.2535, 0.6731, 0.6797], ["H", "2a", 0.282, 0.794, 0.3919], ["H", "2a", 0.308, 0.1358, 0.3809], ["H", "2a", 0.343, 0.3739, 0.6226], ["H", "2a", 0.3686, 0.0278, 0.1732], ["H", "2a", 0.3918, 0.0565, 0.8232], ["H", "2a", 0.3468, 0.3209, 0.9286], ["O", "2a", 0.0614, 0.1016, 0.6137], ["O", "2a", 0.2587, 0.6859, 0.9506], ["N", "2a", 0.2177, 0.9817, 0.3949], ["N", "2a", 0.2369, 0.4766, 0.6486], ["N", "2a", 0.3451, 0.1175, 0.9056], ["Cl", "2a", 0.4705, 0.4783, 0.3577]], "relaxed_in": "r²SCAN+rVV10", "starting_structure": "a measured one from the Crystallography Open Database"}, "ground_state": {"method": "r²SCAN+rVV10", "program": "dft", "energy_above_hull_meV_per_atom": 89, "magnetic_order": "none"}, "notes_on_the_results": {"notes": ["Every transition is moved up by 1.21 eV, which makes the least direct gap 6.14 eV, as in HSE06. The band gap in HSE06 is 6.08 eV, and without phonons nothing is absorbed between the two.", "The transition across r²SCAN+rVV10's least direct gap, at a point near k = (0.04, 0.36, −0.39), is weak: its Kane energy 2|p|²/m is 0.09 eV, as a mean over polarisations. That is summed over the 2 transitions within about 0.03 eV of the lowest. The first transition at that point whose mean Kane energy is 1 eV or more lies 1.35 eV higher.", "The polarisations' onsets lie close together: their spread, from where one reaches 1 per μm to where all do, is 0.04 eV.", "Up to 13 eV, the mean ε₂, smoothed by 0.1 eV, has peaks of 3.5 at 7.5 eV, 2.6 at 9.4 eV, 2.6 at 10.1 eV and 2.9 at 11.4 eV.", "The remaining notes are on the crystal's structure and ground state.", "Its volume ends 5% smaller than in the measured structure from which it began. The calculation leaves out thermal and zero-point expansion."]}, "run_times": {"this_property": ["HSE06 single point with band energies (46 atoms, 18 k-points, bands at 7 k-points): 29 s on 16 vCPUs (AMD EPYC).", "r²SCAN+rVV10 single point with independent-particle optics (46 atoms, 48 k-points, 24-point k-mesh for the optics, 167 bands, k·p interpolation between the k-points): 27 s on 16 vCPUs (AMD EPYC).", "r²SCAN+rVV10 single point with independent-particle optics (46 atoms, 48 k-points, 1 k-point for the optics, 71 empty bands): 22 s on 16 vCPUs (AMD EPYC).", "Together these used 21 vCPU-minutes."]}}